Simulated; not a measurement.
{"formula": "CrV2O7", "space_group": "Pa-3", "property": "electric field gradients and quadrupole couplings", "method": {"name": "r²SCAN+U (U = 1 eV on Cr and 1 eV on V)", "program": "dft", "known_error": "In our tests on 74 crystals, none a known magnet or with a U, 83 quadrupole couplings lay typically 10% from the measured ones, but small ones can be far off, and in four salts with nearly degenerate d orbitals Fe's Mössbauer splittings were mostly 1.6 to 3 times too large."}, "notes": ["The gradients are for atoms at rest. Vzz is the tensor's principal value of largest size. A coupling is the size of eQVzz/h, for the isotope's tabulated quadrupole moment Q (Stone, IAEA, INDC(NDS)-0833, 2021). A site's number counts its element's sites in the structure's order.", "The gradients are those of the magnetic state, whose order, uneven filling of the orbitals or slight distortion can give a site a gradient or an asymmetry that the structure's symmetry forbids. Where it makes a site's atoms differ, the largest is given. An NQR line leaves out the hyperfine field of that order, which would split it.", "The remaining notes are on the crystal's structure and ground state.", "r²SCAN+U can choose the wrong magnetic order, or give one to a crystal that really has none."], "caution": "The crystal's structure or ground state is in some doubt; see the notes after the results.", "values": {"sites": {"Cr": {"Vzz_1e21_V_per_m2": 7.66, "asymmetry": 0.0, "isotope": "53Cr", "quadrupole_coupling_size_MHz": 27.8, "highest_NQR_line_MHz": 13.9}, "V": {"Vzz_1e21_V_per_m2": 2.2, "asymmetry": 0.0, "Vzz_axis": "along ⟨111⟩ (towards a neighbouring O)", "isotope": "51V", "quadrupole_coupling_size_MHz": 2.76, "highest_NQR_line_MHz": 0.592}, "O1": {"Vzz_1e21_V_per_m2": 4.29, "asymmetry": 0.0, "isotope": "17O", "quadrupole_coupling_size_MHz": 2.66, "highest_NQR_line_MHz": 0.797}, "O2": {"Vzz_1e21_V_per_m2": 4.64, "asymmetry": 0.1, "isotope": "17O", "quadrupole_coupling_size_MHz": 2.87, "highest_NQR_line_MHz": 0.859}}}, "structure": {"cell": {"a": 8.408}, "sites": [["Cr", "4a", 0, 0, 0], ["V", "8c", 0.3786, 0.3786, 0.3786], ["O", "4b", 0.5, 0.5, 0.5], ["O", "24d", 0.0647, 0.6872, 0.396]], "relaxed_in": "r²SCAN+U (U = 1 eV on Cr and 1 eV on V)", "starting_structure": "a calculated one from the Materials Project"}, "ground_state": {"method": "r²SCAN+U", "program": "dft", "energy_above_hull_meV_per_atom": 62, "magnetic_order": "ferromagnetic"}, "notes_on_the_results": {"notes": ["Among the atoms of V, Vzz lies along 4 different directions.", "By Löwdin's projections, V's d orbitals hold 3.21 electrons, and dxy + dx²−y² − (dxz + dyz)/2 − dz² is +0.11, with z along the axis of Vzz. These counts move charge from anions to cations, so they compare only between sites with like neighbours, and to about 0.03 electron. A positive imbalance makes Vzz more positive, but uneven p orbitals, which aren't counted, often outweigh it.", "The remaining notes are on the crystal's structure and ground state.", "The electrons with a U may settle in several states, and this is the lowest that a search found in this cell.", "In our tests on oxides of tetravalent or pentavalent Cr, so narrow a gap in r²SCAN with a U was typically a quarter of HSE06's. So it may be several times too narrow, though the only one that we could set against measurement was too wide."]}, "run_times": {"this_property": ["r²SCAN+U single point with electric field gradients (40 atoms, 128 k-points, spin-polarised): 46 s on 16 vCPUs (AMD EPYC).", "r²SCAN+U single point (40 atoms, 128 k-points, spin-polarised): 66 s on 16 vCPUs (AMD EPYC).", "Together these used 30 vCPU-minutes."]}}